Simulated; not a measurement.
{"formula": "Tl3Mn2ScTe6", "space_group": "C2/m", "property": "orbital make-up of the electronic states", "method": {"name": "r²SCAN+rVV10, with Löwdin's projections of the states", "program": "our DFT code", "known_error": "In our tests on 61 crystals, our DFT code and VASP agreed within 0.05 eV on a centre and 1 point on a share nine times in ten, but another choice of orbitals often changes a share by 10 to 60% of itself, and typically moves a centre by 0.1 eV, or by 0.3 for an early metal's d and 0.7 for a metal's p."}, "notes": ["Our DFT code projects the states on free atoms' orbitals, made orthogonal by Löwdin's method, and our own script averages over energy, so counts and shares are approximate.", "A shell's centre is the mean energy of the middle 80% of its filled states, over all its element's atoms, and its marks are the means around their 10% and 90% points. Its count includes its share of the bonds, so a formally empty shell has one too.", "Energies are from the Fermi level, and states are counted down to −12 eV, or −17 for Tl 6s, Tl 6p, Sc 3d, Te 5s and Te 5p. A shell may have gaps between its marks, so its centre is a mean and needn't be a level. Weight in a distant band can pull a mark far out, and the centre too.", "Densities of states are of both spins, and are converged to about 5%, except beside narrow peaks and in dips. Those at the Fermi level are averaged over about 0.1 eV, so beside a steep edge they take in its tail.", "The rest of the states lies in shells that aren't named, such as most elements' outer s, or in no orbital, as between the atoms. Most metals' empty p shells aren't projected on, so their neighbours' counts and shares take in part of that weight.", "The d shell of Sc is wide enough to take in part of the neighbours' states, so its weight in the filled states and at the Fermi level can be too high.", "These states are calculated without spin–orbit coupling, which would split Te 5p and Tl 6p.", "The remaining notes are on the crystal's structure and ground state.", "r²SCAN+rVV10 can give a metal moments that are too large, or that the real one lacks, and can choose the wrong order."], "values": {"filled_shells": {"Tl 6s": {"electrons_per_atom": 1.8, "centre_eV": -5.09, "lower_mark_eV": -6.8, "upper_mark_eV": -1.2}, "Tl 6p": {"electrons_per_atom": 1.2, "centre_eV": null, "lower_mark_eV": null, "upper_mark_eV": -1.0}, "Mn 3d": {"electrons_per_atom": 5.4, "centre_eV": -3.41, "lower_mark_eV": -4.2, "upper_mark_eV": -1.6}, "Sc 3d": {"electrons_per_atom": 1.7, "centre_eV": -2.26, "lower_mark_eV": null, "upper_mark_eV": -0.8}, "Te 5s": {"electrons_per_atom": 1.8, "centre_eV": -11.04, "lower_mark_eV": -11.9, "upper_mark_eV": -8.4}, "Te 5p": {"electrons_per_atom": 4.6, "centre_eV": -2.5, "lower_mark_eV": -4.9, "upper_mark_eV": -0.8}}, "states_at_the_fermi_level_per_eV_per_atom": 0.39, "mean_states_per_eV_per_atom_in_ranges_from_the_fermi_level": {"−1.5 to 0 eV": 0.53, "−0.3 to 0 eV": 0.39, "0 to 0.3 eV": 0.31, "0 to 1.5 eV": 0.18}, "shares_at_the_fermi_level_percent": {"Te 5p": 66, "Mn 3d": 12, "Tl 6p": 7, "Tl 6s": 7, "Sc 3d": 4, "Te 5s": 2, "the rest": 2}, "states_at_the_fermi_level_per_eV_per_atom_of_its_element": {"Tl 6s": 0.1, "Tl 6p": 0.1, "Mn 3d": 0.28, "Sc 3d": 0.2, "Te 5s": 0.012, "Te 5p": 0.52}}, "structure": {"cell": {"a": 7.274, "b": 12.561, "c": 8.051, "beta": 107.18}, "sites": [["Tl", "2a", 0, 0, 0], ["Tl", "4g", 0, 0.34, 0], ["Mn", "4h", 0, 0.1683, 0.5], ["Sc", "2d", 0, 0.5, 0.5], ["Te", "4i", 0.2239, 0, 0.6984], ["Te", "8j", 0.2378, 0.3292, 0.7046]], "relaxed_in": "r²SCAN+rVV10", "starting_structure": "a calculated one from the Alexandria database"}, "ground_state": {"method": "r²SCAN+rVV10", "program": "our DFT code", "energy_above_hull_meV_per_atom": 22, "magnetic_order": "ferromagnetic"}, "notes_on_the_results": {"notes": ["Part of Tl 6p lies far down, among the s bands, which pull its lower mark down to −11.3 eV, and can pull its centre too, which comes out at −4.61 eV, so neither is given as a value.", "Part of Sc 3d lies far down, among the s bands, which pull its lower mark down to −7.3 eV, so that isn't given as a value.", "Within 1.5 eV of the Fermi level the density of states, per eV and atom and averaged over about 0.1 eV, is highest (0.80) at the lower end of that range. Within 1.5 eV of the Fermi level it is lowest (0.013) at +1.05 eV."]}, "run_times": {"this_property": ["Our DFT code, r²SCAN+rVV10 single point with density of states (12 atoms, 180 k-points, 1,089-point k-mesh for the density of states, spin-polarised): 3.4 min on 16 vCPUs (Intel Xeon)."]}}